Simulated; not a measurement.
{"formula": "Ti2IrAl3", "space_group": "P6_3/mmc", "property": "electric field gradients and quadrupole couplings", "method": {"name": "r²SCAN", "program": "our DFT code", "known_error": "In our tests on 74 crystals, none a known magnet or with a U, 83 quadrupole couplings lay typically 10% from the measured ones, but small ones can be far off, and in four salts with nearly degenerate d orbitals Fe's Mössbauer splittings were mostly 1.6 to 3 times too large."}, "notes": ["The gradients are for atoms at rest. Vzz is the tensor's principal value of largest size. A coupling is the size of eQVzz/h, for the isotope's tabulated quadrupole moment Q (Stone, IAEA, INDC(NDS)-0833, 2021). The gradients are calculated with harder PAW data than usual, which can change the gradients at elements other than Ir by about a tenth.", "Spin–orbit coupling is left out, which can move the gradients at and beside Ir. In our tests it moved some heavy elements' by next to nothing, and Bi's in Bi₂Se₃ by over half.", "The gradient at Ir is less sure than the known error says. In our repeats of gradients over 0.3 × 10²¹ V/m² that passed our other checks, our DFT code's and VASP's sizes differed by over a quarter at 17 of 48 sites of Ni and 12 of 44 of Ir, against 4% of all others.", "The gradients are those of the magnetic state, whose order, uneven filling of the orbitals or slight distortion can give a site a gradient or an asymmetry that the structure's symmetry forbids. Where it makes a site's atoms differ, the largest is given. An NQR line leaves out the hyperfine field of that order, which would split it.", "The remaining notes are on the crystal's structure and ground state.", "r²SCAN can give a metal moments that are too large, or that the real one lacks, and can choose the wrong order."], "caution": "Some of these results are doubtful; see the notes after them.", "values": {"sites": {"Ti": {"Vzz_1e21_V_per_m2": 0.36, "asymmetry": 0.0, "isotope": "49Ti", "quadrupole_coupling_size_MHz": 2.12, "highest_NQR_line_MHz": 0.455}, "Al": {"Vzz_1e21_V_per_m2": -1.37, "asymmetry": 0.74, "isotope": "27Al", "quadrupole_coupling_size_MHz": 4.87, "highest_NQR_line_MHz": 1.34}}}, "structure": {"cell": {"a": 5.141, "c": 8.12}, "sites": [["Ti", "4f", "1/3", "2/3", 0.0646], ["Ir", "2a", 0, 0, 0], ["Al", "6h", 0.8314, 0.6628, 0.25]], "relaxed_in": "r²SCAN", "starting_structure": "a calculated one, made by putting other elements into a structure from the Materials Project or the Crystallography Open Database and relaxing it with the learned potential PET-OMat"}, "ground_state": {"method": "r²SCAN", "program": "our DFT code", "energy_above_hull_meV_per_atom": 56, "magnetic_order": "ferromagnetic"}, "notes_on_the_results": {"notes": ["At Ir, a coarser mesh of k-points changes the gradient by 14%.", "By Löwdin's projections, Ir's d orbitals hold 8.17 electrons, and dxy + dx²−y² − (dxz + dyz)/2 − dz² is −0.05, with z along the axis of Vzz. These counts move charge from anions to cations, so they compare only between sites with like neighbours, and to about 0.03 electron. A positive imbalance makes Vzz more positive, but uneven p orbitals, which aren't counted, often outweigh it.", "At Ti and Al, a coarser mesh of k-points may change the gradient by up to a quarter, or by 0.04 × 10²¹ V/m² where it is small."]}, "run_times": {"this_property": ["Our DFT code, r²SCAN single point with electric field gradients, 2 runs (12 atoms, spin-polarised, 800 eV cutoff): 47 s (600 k-points) and 87 s (1,176 k-points) on 16 vCPUs (AMD EPYC).", "Our DFT code, r²SCAN single point (12 atoms, 600 k-points, spin-polarised): 18 s on 16 vCPUs (AMD EPYC).", "Together these used 41 vCPU-minutes."]}}